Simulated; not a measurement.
{"material": "Sb(0001) on Nb₂O₅(100) (B-type pentoxide structure)", "family": "metal films on oxides and halides", "design": {"metal": "Sb(0001)", "substrate": "Nb2O5(100)"}, "interface": "Sb(0001) on Nb₂O₅(100) (B-type pentoxide structure)", "metal_structure": "α-arsenic", "model": "A clean film on a clean face, at 0 K. It is strained to a common cell with at least six of its atoms to a layer, and never to a smaller one or a multiple of that, even where the two lattices match, so it usually meets the face at many different sites. The work of adhesion is the work to part them, or twice the metal's surface energy if that is less. The contact angle follows from it by the Young–Dupré equation.", "method": "r²SCAN+rVV10 with PAW at 450 eV, in the DFT code. The learned potential PET-MAD searched for the face's reconstruction and the film's placing, and DFT relaxed the lowest that it found, with the ceramic's lower half held and the film's outer layers rigid. There is no dipole correction. Each material's crystal and surface energy, and an insulator's band edges, were calculated once beforehand, and aren't among this design's timed runs.", "check_against_measurements": {"summary": "The work of adhesion was compared with published wetting, mostly read at second hand (Harding 1970, Ogino 1973, Li 1992, Gladkikh 2015, and others). Nearly all is of liquid drops, whose works were divided by 0.78, the median ratio of the liquids' measured tensions to the calculated surface energies. On 46 pairs, changes were 0.73 J/m² off, against 0.84 for predicting none, but changes of substrate alone were no better than predicting none, and Fe, Co and Ni on silica came out about 1 J/m² too low. So the least change is supported only for a change of metal. A single contact angle, fitted to all pairs, does better, at 0.60. Pairs that reacted in the laboratory were left out, though some are allowed here, such as Ti on MgO. The angle was not scored, and the height and the barrier are unchecked. Three pairs that were found later, on Y₂O₃ and BaTiO₃, were missed by 0.4 to 0.6 J/m², and leave those figures nearly as they are. Only 16 of the listed crystals were compared, so the rest are unchecked, as are films of Sb, Bi and compounds.", "properties": {"work of adhesion": {"bar": "missed, with an error in a change of 0.73 J/m² where at most 0.45 was allowed, and 73% of signs right where 80% were needed", "least_change_taken_as_resolved": "0.8 J/m²"}}, "failed": {"a work of adhesion's change between two substrates": "an error in a change of 0.68 J/m², against a bar of 0.45 and 0.60 for predicting no change"}}, "warnings": ["A barrier below about 1 eV may be no barrier at all, since r²SCAN's Fermi level stops near its own conduction edge, which lies up to 0.8 eV below HSE06's.", "There is no Hubbard U, and no spin unless the metal is a magnet, so electrons that pass to the oxide's cations are poorly described."], "work_of_adhesion_J_per_m2": 0.32, "work_to_part_J_per_m2": 0.32, "work_to_part_before_sides_relax_J_per_m2": 0.34, "work_to_part_by_PET_MAD_J_per_m2": 0.19, "given_back_as_sides_relax_J_per_m2": {"film": 0.01, "ceramic": 0.02}, "contact_angle_degrees": 86, "metal_surface_energy_J_per_m2": 0.3, "ceramic_surface_energy_mean_of_both_faces_J_per_m2": 1.17, "first_layer_above_highest_ceramic_atom_angstrom": 2.81, "first_layer_to_nearest_ceramic_atom": {"Sb–O": {"least_angstrom": 3.16, "mean_angstrom": 3.36, "film_atoms": 7, "film_atoms_near_the_least": 5, "near_means_within_angstrom": 0.35}, "Sb–Nb": {"least_angstrom": 3.59, "mean_angstrom": 3.84, "film_atoms": 7, "film_atoms_near_the_least": 5, "near_means_within_angstrom": 0.35}}, "in_the_top_angstrom_of_a_cell_of_the_bare_face": "4 O and 2 Nb", "area_angstrom2": 108.0, "film_principal_strains": [-0.0181, -0.0308], "angle_as_laid_between_film_shortest_in_plane_bond_and_face_shortest_repeat_degrees": 10.8, "k_mesh": [3, 3, 1], "electron_barrier_with_HSE06_edges_eV": 0.37, "ceramic_HSE06_gap_on_its_mesh_eV": 4.18, "barrier_range_over_the_middle_atoms_eV": 0.15, "barrier_definition": "The bulk's HSE06 conduction edge, lined up on the electrostatic potential at the slab's middle atoms, less the slab's r²SCAN+rVV10 Fermi level. The range is the span of those atoms' line-ups. That span is between single sites of a thin, relaxed slab, and isn't the mean's error. In 173 test designs the innermost atoms alone moved the mean by at most about 0.25 eV.", "bulk_HSE06_and_r2SCAN_edges_seconds_on_16_CPUs": 34, "crystals": ["Nb₂O₅ is indexed in C2/c, with a = 12.775 Å, b = 4.868 Å, c = 5.549 Å, β = 105.1°, as DFT relaxed it. It started from the Crystallography Open Database's entry 1528678, which PET-MAD relaxed first.", "Sb is indexed in R-3m, with a = 4.328 Å, c = 11.344 Å, as DFT relaxed it. It started from the Crystallography Open Database's entry 9009655, which PET-MAD relaxed first."], "structure_relaxed_by_PET_MAD": {"cell_angstrom": [[0.0, 11.097, 0.0], [-9.736, -5.549, 0.0], [0.0, 0.0, 34.628]], "elements": ["O", "O", "O", "O", "O", "O", "O", "O", "Nb", "Nb", "Nb", "Nb", "Nb", "Nb", "Nb", "Nb", "O", "O", "O", "O", "O", "O", "O", "O", "O", "O", "O", "O", "O", "O", "O", "O", "O", "O", "O", "O", "O", "O", "O", "O", "Nb", "Nb", "Nb", "Nb", "Nb", "Nb", "Nb", "Nb", "O", "O", "O", "O", "O", "O", "O", "O", "O", "O", "O", "O", "O", "O", "O", "O", "Nb", "Nb", "Nb", "Nb", "Nb", "Nb", "Nb", "Nb", "O", "O", "O", "O", "O", "O", "O", "O", "O", "O", "O", "O", "O", "O", "O", "O", "O", "O", "O", "O", "O", "O", "O", "O", "Nb", "Nb", "Nb", "Nb", "Nb", "Nb", "Nb", "Nb", "O", "O", "O", "O", "O", "O", "O", "O", "Sb", "Sb", "Sb", "Sb", "Sb", "Sb", "Sb", "Sb", "Sb", "Sb", "Sb", "Sb", "Sb", "Sb", "Sb", "Sb", "Sb", "Sb", "Sb", "Sb", "Sb", "Sb", "Sb", "Sb", "Sb", "Sb", "Sb", "Sb", "Sb", "Sb", "Sb", "Sb", "Sb", "Sb", "Sb", "Sb", "Sb", "Sb", "Sb", "Sb", "Sb", "Sb"], "positions_angstrom": [[-0.161, 3.456, 5.5], [-0.161, 9.005, 5.5], [-5.029, -2.092, 5.5], [-5.029, 3.456, 5.5], [-4.705, 0.683, 5.501], [-4.705, 6.231, 5.501], [-9.573, -4.866, 5.501], [-9.573, 0.683, 5.501], [-3.788, 4.612, 6.29], [-3.788, -0.937, 6.29], [-8.656, -0.937, 6.29], [-8.656, 4.612, 6.29], [-1.082, 1.837, 6.291], [-1.082, 7.386, 6.291], [-5.95, 7.386, 6.291], [-5.95, 1.837, 6.291], [-2.546, 3.198, 6.31], [-2.546, 8.746, 6.31], [-7.414, -2.351, 6.31], [-7.414, 3.198, 6.31], [-2.32, 0.423, 6.31], [-2.32, 5.971, 6.31], [-7.188, 5.971, 6.31], [-7.188, 0.423, 6.31], [-0.503, 1.952, 8.089], [-0.503, 7.501, 8.089], [-5.371, 7.501, 8.089], [-5.371, 1.952, 8.089], [-4.365, 4.726, 8.088], [-4.365, -0.822, 8.088], [-9.233, -0.822, 8.088], [-9.233, 4.726, 8.088], [-2.711, 1.088, 9.42], [-2.711, 6.636, 9.42], [-7.579, 6.636, 9.42], [-7.579, 1.088, 9.42], [-2.157, 3.862, 9.42], [-2.157, 9.411, 9.42], [-7.025, -1.686, 9.42], [-7.025, 3.862, 9.42], [-1.182, 2.398, 9.815], [-1.182, 7.946, 9.815], [-6.05, -3.151, 9.815], [-6.05, 2.398, 9.815], [-3.686, 5.172, 9.814], [-3.686, -0.377, 9.814], [-8.554, -0.377, 9.814], [-8.554, 5.172, 9.814], [-0.35, 0.518, 10.628], [-0.35, 6.066, 10.628], [-5.218, 6.066, 10.628], [-5.218, 0.518, 10.628], [-4.518, 3.292, 10.628], [-4.518, -2.257, 10.628], [-9.386, -2.257, 10.628], [-9.386, 3.292, 10.628], [-2.091, 2.226, 11.738], [-2.09, 7.78, 11.733], [-6.958, -3.314, 11.738], [-6.957, 2.224, 11.733], [-2.78, 5.002, 11.729], [-2.779, -0.538, 11.741], [-7.648, -0.543, 11.742], [-7.647, 5.004, 11.728], [-1.238, 0.341, 12.531], [-1.244, 5.884, 12.513], [-6.111, 5.887, 12.513], [-6.108, 0.338, 12.527], [-3.632, 3.111, 12.515], [-3.624, 8.665, 12.527], [-8.489, -2.428, 12.543], [-8.501, 3.107, 12.507], [-0.279, 4.428, 12.943], [-0.278, 9.976, 12.936], [-5.149, -1.124, 12.942], [-5.146, 4.431, 12.94], [-4.591, 1.65, 12.944], [-4.59, 7.208, 12.938], [-9.456, -3.891, 12.933], [-9.462, 1.651, 12.942], [-2.952, 3.542, 14.277], [-2.942, 9.114, 14.295], [-7.847, -2.019, 14.333], [-7.806, 3.565, 14.257], [-1.868, 0.779, 14.318], [-1.96, 6.319, 14.26], [-6.802, 6.332, 14.267], [-6.784, 0.765, 14.298], [-4.708, 5.122, 16.105], [-4.744, -0.438, 16.066], [-9.585, -0.425, 16.06], [-9.608, 5.092, 16.142], [-0.111, 2.319, 16.2], [-0.146, 7.886, 15.976], [-4.966, 7.875, 16.029], [-5.032, 2.349, 16.087], [-3.508, 3.662, 16.053], [-3.522, -1.885, 16.067], [-8.391, -1.877, 16.121], [-8.377, 3.651, 16.029], [-1.34, 0.874, 16.106], [-1.359, 6.449, 16.022], [-6.206, 6.434, 16.034], [-6.222, 0.892, 16.074], [-2.636, 2.043, 16.869], [-2.584, 7.579, 16.899], [-7.404, -3.525, 16.917], [-7.53, 2.041, 16.868], [-2.218, 4.793, 16.847], [-2.278, -0.728, 16.921], [-7.12, -0.727, 16.934], [-7.098, 4.793, 16.828], [-7.547, 5.679, 19.744], [-8.939, 9.631, 19.663], [-11.639, 6.465, 19.761], [-14.475, 3.342, 19.655], [-10.297, 13.664, 19.68], [-13.124, 10.429, 19.706], [-6.09, 12.829, 19.706], [-9.823, 4.887, 21.351], [-11.228, 8.888, 21.268], [-13.992, 5.685, 21.266], [-7.055, 8.105, 21.228], [-12.622, 12.855, 21.205], [-5.673, 15.21, 21.306], [-8.443, 12.031, 21.188], [-5.174, 6.502, 23.836], [-6.565, 10.465, 23.836], [-9.347, 7.295, 23.836], [-12.129, 4.124, 23.836], [-7.956, 14.429, 23.836], [-10.738, 11.258, 23.836], [-13.52, 8.087, 23.836], [-7.492, 5.709, 25.347], [-8.883, 9.673, 25.347], [-11.665, 6.502, 25.347], [-14.447, 3.331, 25.347], [-10.274, 13.636, 25.347], [-13.056, 10.465, 25.347], [-6.101, 12.843, 25.347], [-9.81, 4.917, 27.618], [-11.201, 8.88, 27.618], [-13.983, 5.709, 27.618], [-7.029, 8.087, 27.618], [-12.592, 12.843, 27.618], [-5.638, 15.221, 27.618], [-8.42, 12.051, 27.618], [-5.174, 6.502, 29.128], [-6.565, 10.465, 29.128], [-9.347, 7.295, 29.128], [-12.129, 4.124, 29.128], [-7.956, 14.429, 29.128], [-10.738, 11.258, 29.128], [-13.52, 8.087, 29.128]]}, "structure_relaxed_by_DFT": {"cell_angstrom": [[0.0, 11.097, 0.0], [-9.736, -5.549, 0.0], [0.0, 0.0, 34.628]], "elements": ["O", "O", "O", "O", "O", "O", "O", "O", "Nb", "Nb", "Nb", "Nb", "Nb", "Nb", "Nb", "Nb", "O", "O", "O", "O", "O", "O", "O", "O", "O", "O", "O", "O", "O", "O", "O", "O", "O", "O", "O", "O", "O", "O", "O", "O", "Nb", "Nb", "Nb", "Nb", "Nb", "Nb", "Nb", "Nb", "O", "O", "O", "O", "O", "O", "O", "O", "O", "O", "O", "O", "O", "O", "O", "O", "Nb", "Nb", "Nb", "Nb", "Nb", "Nb", "Nb", "Nb", "O", "O", "O", "O", "O", "O", "O", "O", "O", "O", "O", "O", "O", "O", "O", "O", "O", "O", "O", "O", "O", "O", "O", "O", "Nb", "Nb", "Nb", "Nb", "Nb", "Nb", "Nb", "Nb", "O", "O", "O", "O", "O", "O", "O", "O", "Sb", "Sb", "Sb", "Sb", "Sb", "Sb", "Sb", "Sb", "Sb", "Sb", "Sb", "Sb", "Sb", "Sb", "Sb", "Sb", "Sb", "Sb", "Sb", "Sb", "Sb", "Sb", "Sb", "Sb", "Sb", "Sb", "Sb", "Sb", "Sb", "Sb", "Sb", "Sb", "Sb", "Sb", "Sb", "Sb", "Sb", "Sb", "Sb", "Sb", "Sb", "Sb"], "positions_angstrom": [[-0.161, 3.456, 5.5], [-0.161, 9.005, 5.5], [-5.029, -2.092, 5.5], [-5.029, 3.456, 5.5], [-4.705, 0.683, 5.501], [-4.705, 6.231, 5.501], [-9.573, -4.866, 5.501], [-9.573, 0.683, 5.501], [-3.788, 4.612, 6.29], [-3.788, -0.937, 6.29], [-8.656, -0.937, 6.29], [-8.656, 4.612, 6.29], [-1.082, 1.837, 6.291], [-1.082, 7.386, 6.291], [-5.95, 7.386, 6.291], [-5.95, 1.837, 6.291], [-2.546, 3.198, 6.31], [-2.546, 8.746, 6.31], [-7.414, -2.351, 6.31], [-7.414, 3.198, 6.31], [-2.32, 0.423, 6.31], [-2.32, 5.971, 6.31], [-7.188, 5.971, 6.31], [-7.188, 0.423, 6.31], [-0.503, 1.952, 8.089], [-0.503, 7.501, 8.089], [-5.371, 7.501, 8.089], [-5.371, 1.952, 8.089], [-4.365, 4.726, 8.088], [-4.365, -0.822, 8.088], [-9.233, -0.822, 8.088], [-9.233, 4.726, 8.088], [-2.711, 1.088, 9.42], [-2.711, 6.636, 9.42], [-7.579, 6.636, 9.42], [-7.579, 1.088, 9.42], [-2.157, 3.862, 9.42], [-2.157, 9.411, 9.42], [-7.025, -1.686, 9.42], [-7.025, 3.862, 9.42], [-1.182, 2.398, 9.815], [-1.182, 7.946, 9.815], [-6.05, -3.151, 9.815], [-6.05, 2.398, 9.815], [-3.686, 5.172, 9.814], [-3.686, -0.377, 9.814], [-8.554, -0.377, 9.814], [-8.554, 5.172, 9.814], [-0.35, 0.518, 10.628], [-0.35, 6.066, 10.628], [-5.218, 6.066, 10.628], [-5.218, 0.518, 10.628], [-4.518, 3.292, 10.628], [-4.518, -2.257, 10.628], [-9.386, -2.257, 10.628], [-9.386, 3.292, 10.628], [-2.09, 2.24, 11.726], [-2.087, 7.792, 11.718], [-6.956, -3.299, 11.726], [-6.956, 2.237, 11.718], [-2.782, 5.01, 11.713], [-2.781, -0.528, 11.729], [-7.651, -0.534, 11.73], [-7.649, 5.014, 11.712], [-1.248, 0.375, 12.542], [-1.252, 5.914, 12.518], [-6.121, 5.92, 12.521], [-6.117, 0.37, 12.537], [-3.623, 3.142, 12.527], [-3.615, 8.694, 12.537], [-8.479, -2.397, 12.559], [-8.493, 3.137, 12.514], [-0.273, 4.452, 12.933], [-0.273, 10.001, 12.925], [-5.144, -1.1, 12.931], [-5.14, 4.456, 12.928], [-4.6, 1.674, 12.932], [-4.599, 7.23, 12.926], [-9.465, -3.867, 12.924], [-9.47, 1.673, 12.929], [-2.959, 3.557, 14.271], [-2.945, 9.126, 14.281], [-7.852, -2.007, 14.328], [-7.8, 3.586, 14.238], [-1.881, 0.793, 14.309], [-1.986, 6.332, 14.235], [-6.819, 6.349, 14.252], [-6.799, 0.783, 14.283], [-4.716, 5.14, 16.093], [-4.76, -0.421, 16.018], [-9.586, -0.403, 16.036], [-9.626, 5.107, 16.116], [-0.128, 2.334, 16.184], [-0.166, 7.902, 15.887], [-4.978, 7.881, 15.994], [-5.054, 2.363, 16.065], [-3.52, 3.689, 16.063], [-3.554, -1.857, 16.064], [-8.41, -1.848, 16.134], [-8.4, 3.673, 16.017], [-1.357, 0.897, 16.116], [-1.374, 6.477, 16.008], [-6.223, 6.454, 16.035], [-6.245, 0.924, 16.078], [-2.666, 2.049, 16.851], [-2.603, 7.579, 16.87], [-7.424, -3.519, 16.9], [-7.576, 2.047, 16.838], [-2.204, 4.794, 16.807], [-2.292, -0.728, 16.896], [-7.113, -0.721, 16.914], [-7.105, 4.792, 16.788], [-7.532, 5.662, 19.797], [-8.947, 9.611, 19.665], [-11.614, 6.46, 19.786], [-14.461, 3.322, 19.643], [-10.267, 13.652, 19.686], [-13.139, 10.4, 19.747], [-6.056, 12.825, 19.726], [-9.819, 4.868, 21.383], [-11.22, 8.872, 21.297], [-13.971, 5.66, 21.27], [-7.038, 8.103, 21.235], [-12.61, 12.834, 21.201], [-5.669, 15.185, 21.362], [-8.423, 12.008, 21.187], [-5.17, 6.501, 23.778], [-6.561, 10.464, 23.778], [-9.342, 7.293, 23.778], [-12.124, 4.123, 23.778], [-7.952, 14.427, 23.778], [-10.733, 11.257, 23.778], [-13.515, 8.086, 23.778], [-7.488, 5.708, 25.288], [-8.879, 9.671, 25.288], [-11.661, 6.501, 25.288], [-14.442, 3.33, 25.288], [-10.27, 13.635, 25.288], [-13.052, 10.464, 25.288], [-6.097, 12.842, 25.288], [-9.806, 4.915, 27.56], [-11.197, 8.879, 27.56], [-13.979, 5.708, 27.56], [-7.024, 8.086, 27.56], [-12.588, 12.842, 27.56], [-5.634, 15.22, 27.56], [-8.415, 12.049, 27.56], [-5.17, 6.501, 29.07], [-6.561, 10.464, 29.07], [-9.342, 7.293, 29.07], [-12.124, 4.123, 29.07], [-7.952, 14.427, 29.07], [-10.733, 11.257, 29.07], [-13.515, 8.086, 29.07]]}, "run_times": ["search of a film's placings with PET-MAD (154 atoms): 133 s on 16 vCPUs (AMD EPYC).", "r²SCAN+rVV10 relaxation of a slab, 5 runs (42 to 154 atoms): 73 to 315 s each on 16 vCPUs (AMD EPYC).", "r²SCAN+rVV10 levels of a slab (154 atoms): 139 s on 16 vCPUs (AMD EPYC)."]}